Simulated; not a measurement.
{"property": "capture of carriers at a defect's level", "host": "α-Al₂O₃", "formula": "Al2O3", "space_group": "R-3c", "defect": "Pd on a site of Al", "symbol": "Pd_Al", "level": "(+1/0)", "series": ["Capture at the levels of Pd_Al in α-Al₂O₃", "Capture at the (+1/0) level of Pd_Al in α-Al₂O₃, alone and with a neighbouring defect", "Capture at the (+1/0) level of defects on a site of Al in α-Al₂O₃", "Capture at the (+1/0) level of Pd on a cation's site, in several hosts"], "method": "Every value is calculated by DFT, and not measured, in our plane-wave PAW DFT code. Each is under its method's name: the screened hybrid HSE06; DD-r²SCAN, which is r²SCAN with a share of 1/ε∞ = 0.322 of unscreened exact exchange; the middle-range hybrid HISS; or plain r²SCAN, whose gap is too narrow. The cell has 190 sites, on r²SCAN's lattice, with one mean-value k-point and smooth cutoffs centred on 510 eV (HSE06 and HISS) and 540 eV (DD-r²SCAN and r²SCAN). Each charge's start came from a search of many sites, shapes and spins in r²SCAN and HSE06. HSE06 relaxed those starts. To find two states that a downhill path joins, one charge's structure is then given the other charge and relaxed. Each method relaxed both states at those spins, and followed each along the line through the minima, with closed shells kept unpolarised. Lower electronic states were searched for at both minima's structures, and not at the other points. The points take a looser SCF tolerance than the default, which moved a test's energy by under 0.2 meV. Where the carrier leaves its orbital on the defect, the difference of the two curves is extended as a straight line. Levels have Kumagai and Oba's correction (Phys. Rev. B 89, 195205), and count from that method's own band edges. The ions beyond the cell are added, as a second vibration that a point charge displaces, to the relaxation energies, Huang–Rhys factors, light, barriers and cross-sections. Cross-sections follow Alkauskas, Yan and Van de Walle (Phys. Rev. B 90, 075202), on each method's anharmonic curves. All take HSE06's electron–phonon coupling with the bands within 26 meV of the edge, uncorrected for the cell's charge, and a point charge's Sommerfeld factor at HSE06's harmonic mean mass. That analysis is by our own code. There is no spin–orbit coupling, dispersion term, vibrational entropy or narrowing of the gap by vibrations.", "lab_check": {"result": "This kind missed most of the marks that were set before it was compared with measurements. Only its levels passed. The figures are HSE06's, mostly for Si, Ge and GaN, and no gate oxide or silicon nitride was checked.", "levels": "Passed in HSE06 and DD-r²SCAN, and missed in the other two. 55 of 57 were found, and missed by 0.13 eV on average (10% of the gap), and by up to 0.67. DD-r²SCAN's missed by 0.13, HISS's by 0.18 and r²SCAN's by 0.28. Differences within a host missed by 0.14 eV, which is 90% of their mean size, though those over 0.2 eV had the right sign in 93% of pairs. The only three in oxides (Ga₂O₃ and ZnO) were all about 0.4 eV too shallow (34 to 71% of their depth). HSE06's gaps of GaN and AlN are 8% too narrow, and the other hybrids' 5 to 16% too wide. Oxides' gaps may be further off.", "relaxation_energies": "Missed. 20 were too large by 0.17 eV on average (53% of the measured mean), as an offset and not a factor, and the other hybrids' were larger still. In GaN about 0.07 eV of that comes from how the measured ones are defined. Changes within a host were good to 28%, and those over 0.1 eV had the right sign in 96% of pairs. Ten phonon energies were 37% too low, largely as they leave out the ions beyond the cell.", "light": "Missed. All 16 energies were too low, by 0.45 eV on average (17%; DD-r²SCAN's missed by 12% and HISS's by 11%) and by up to 1.3 in ZnO, though changes over 0.2 eV within a host all had the right sign. Ten widths in GaN were within 11% on average, but their order was unreliable.", "cross_sections": "Missed badly. 30 of 44 got a value. The 16 that release under three times their relaxation energy were off by a median factor of 10, and by up to 10⁵. The other 14 were off by a median factor of about 6,000, and by up to 10¹⁰ or more, nearly all too low, as were all 7 at attractive centres.", "barriers": "Missed. The cross-sections' own had a value for only 11, which missed by 0.02 eV on average, or as much as their size. Of the 16 classical barriers on the curves, 8 were under 0.1 eV, and the rest were 0.12 to 2.3 eV. So a high barrier or a small cross-section here doesn't show that the real capture is slow."}, "known_error": "A random sample, of 69 levels of 25 defects, was repeated in HSE06 in a cell about twice as large, at one k-point. In gaps over 2 eV the levels moved by 0.3% of the gap on average, the relaxation energies by 1.5% of their mean and the barriers by 5% of theirs. In narrower gaps those were 1.3%, 7% and 27%, the last mostly in a few cases. Cross-sections typically moved under twofold, but at worst by over 10⁵ (in Ge). By the later, fuller set of those repeats, about one in nine distances between the minima, and one in seven Huang–Rhys factors, moved by 10% or more. Searching 26 crossings in all coordinates changed their barriers by about 20% of their mean, and lowered 5 by over 0.1 eV. In a small cell, VASP's HSE06 repeated 172 sums of the two relaxation energies to 0.3% of their mean in the wider gaps, and to 0.5% in the narrower. In one more it ended in another electronic state, and was 55% higher. A barrier that rests on an extended curve is rough. Searching 47 defects again, with three times the random moves, found a state that was over 0.1 eV lower at 5 of their 154 stable charges (3%), all in oxides.", "definitions": "Q is the mass-weighted distance along the straight line from the higher charge's minimum (x = 0) to the lower's (x = 1). A charge's relaxation energy is its energy at the other's structure above its own minimum. Its phonon energy is from the cell's curvature along Q about that minimum, and its Huang–Rhys factor counts the phonons in its relaxation. A barrier on the curves is the least classical energy at which the two states meet, with the carrier at its band's edge. Tunnelling or a crossing off the line can make a real activation energy far lower, and a repulsive centre's field adds to it. Marcus's is (released − λ)²/4λ, for the mean relaxation energy λ, where the two are within twofold. A capture is inverted if it releases more than the final charge's relaxation energy. Light's energies are vertical ones, between the level and that band's edge. They're given where they lie in the gap and both charges keep the carrier on the defect, and don't show that it glows. A width is at half height, for a Gaussian. It takes one vibration along the line for all those in the cell, and so is narrower than they would give wherever soft and stiff ones both take part. A cross-section is for direct capture by many phonons alone, into one final structure, and is the coefficient over √(3kT/m), with the density-of-states mass. It leaves out capture through excited or hydrogen-like states, other vibrations, Auger capture and light, so a real one can be far larger. The carrier is taken to be in its band, though many oxides trap holes by themselves. A host's atom between the sites, with an empty site beside it, has sometimes just swung aside by about 1 Å, with its bonds whole. A small v is a vacancy.", "notes_with_values_in_HSE06_unless_they_name_another_method": ["Some of these results are doubtful; see the notes after them."], "band_gap_eV": {"HSE06": 8.11, "DD-r²SCAN": 10.15, "HISS": 9.45, "r²SCAN": 7.15}, "level_above_valence_band_eV": {"HSE06": 2.93, "DD-r²SCAN": 3.65, "HISS": 3.29, "r²SCAN": 2.34}, "distance_between_the_minima_u½Å": {"HSE06": 1.37, "DD-r²SCAN": 1.41, "HISS": 1.41, "r²SCAN": 1.33}, "longest_move_of_an_atom_Å": {"HSE06": 0.15, "DD-r²SCAN": 0.16, "HISS": 0.16, "r²SCAN": 0.14}, "part_of_each_relaxation_energy_from_ions_beyond_the_cell_eV": 0.39, "states": [{"charge": 1, "net_spin_μB": 0, "structure_in_HSE06": "One Pd lies on a 6-fold site of Al, with 6 O at 1.96 to 1.97 Å.", "relaxation_energy_eV": {"HSE06": 1.3, "DD-r²SCAN": 1.4, "HISS": 1.42, "r²SCAN": 1.18}, "phonon_energy_meV": {"HSE06": 67, "DD-r²SCAN": 69, "HISS": 70, "r²SCAN": 65}, "Huang_Rhys_factor": {"HSE06": 17.0, "DD-r²SCAN": 18.0, "HISS": 18.0, "r²SCAN": 16.0}}, {"charge": 0, "net_spin_μB": 1, "structure_in_HSE06": "One Pd lies on a 6-fold site of Al, with 6 O at 1.98 to 2.14 Å.", "relaxation_energy_eV": {"HSE06": 1.42, "DD-r²SCAN": 1.51, "HISS": 1.53, "r²SCAN": 1.29}, "phonon_energy_meV": {"HSE06": 65, "DD-r²SCAN": 67, "HISS": 67, "r²SCAN": 63}, "Huang_Rhys_factor": {"HSE06": 19.0, "DD-r²SCAN": 20.0, "HISS": 21.0, "r²SCAN": 18.0}}], "electron_capture": {"reaction": "Pd_Al(+1) + e⁻ → Pd_Al(0)", "centre": "attractive", "energy_released_eV": {"HSE06": 5.18, "DD-r²SCAN": 6.49, "HISS": 6.16, "r²SCAN": 4.81}, "barrier_rests_on_an_extended_curve_in": "HSE06, DD-r²SCAN, HISS and r²SCAN", "barrier_on_the_curves_eV": {"HSE06": "over 2.5", "DD-r²SCAN": "over 2.5", "HISS": "over 2.5", "r²SCAN": "over 2.5"}, "Marcus's_barrier_eV": {"HSE06": "over 2.5", "DD-r²SCAN": "over 2.5", "HISS": "over 2.5", "r²SCAN": "over 2.5"}, "emitted_light_eV": {"HSE06": 3.77, "DD-r²SCAN": 4.98, "HISS": 4.63, "r²SCAN": 3.52}, "its_width_at_0_K_eV": {"HSE06": 0.81, "DD-r²SCAN": 0.78, "r²SCAN": 0.72}, "absorbed_light_that_frees_the_carrier_eV": {"HSE06": 6.49, "DD-r²SCAN": 7.9, "HISS": 7.58, "r²SCAN": 5.99}, "doubts_on_the_cross_section": "In HSE06 the capture releases over three times its relaxation energy, where one vibration gives far too little, and other routes usually take over. An attractive centre often captures much faster through its hydrogen-like states.", "direct_multiphonon_cross_section_at_300_K_cm²": {"HSE06": "under 1e-24", "DD-r²SCAN": "under 1e-24", "HISS": "under 1e-24", "r²SCAN": "under 1e-24"}, "in_HSE06": {"coupling_eV_per_u½Å": 0.061, "coupling_taken_at": "Pd_Al(0)", "Sommerfeld_factor_at_300_K": 10.0}}, "hole_capture": {"reaction": "Pd_Al(0) + h⁺ → Pd_Al(+1)", "centre": "neutral", "energy_released_eV": {"HSE06": 2.93, "DD-r²SCAN": 3.65, "HISS": 3.29, "r²SCAN": 2.34}, "Marcus's_barrier_eV": {"HSE06": 0.45, "DD-r²SCAN": 0.83, "HISS": 0.56, "r²SCAN": 0.25}, "emitted_light_eV": {"HSE06": 1.63, "DD-r²SCAN": 2.25, "HISS": 1.87, "r²SCAN": 1.16}, "its_width_at_0_K_eV": {"HSE06": 0.72, "DD-r²SCAN": 0.75, "HISS": 0.75, "r²SCAN": 0.68}, "absorbed_light_that_frees_the_carrier_eV": {"HSE06": 4.34, "DD-r²SCAN": 5.17, "HISS": 4.82, "r²SCAN": 3.63}, "direct_multiphonon_cross_section_at_300_K_cm²": {"HSE06": 1.6e-21, "DD-r²SCAN": 3.1e-24, "HISS": 2.7e-22, "r²SCAN": 5.2e-20}, "its_range_among_the_hybrids_in_decades": 2.7, "in_HSE06": {"coupling_eV_per_u½Å": 0.0061, "coupling_taken_at": "Pd_Al(0)", "Sommerfeld_factor_at_300_K": 1.0, "coefficient_at_300_K_cm³_per_s": 1.3e-14, "cross_section_cm²": {"150 K": 1.2e-21, "450 K": 3.6e-21}, "its_activation_energy_near_300_K_eV": 0.03}}, "agreement_between_methods": {"the_level_lies": {"in the gap's lower half": "HSE06, DD-r²SCAN, HISS and r²SCAN"}, "the_lower_barrier_on_the_curves_is": {"the hole's": "HSE06, DD-r²SCAN, HISS and r²SCAN"}, "the_electron's_capture_is": {"inverted": "HSE06, DD-r²SCAN, HISS and r²SCAN"}, "the_hole's_capture_is": {"inverted": "HSE06, DD-r²SCAN, HISS and r²SCAN"}, "range_of_λ_among_the_hybrids_as_percent_of_its_mean": 8}, "atoms_in_HSE06": {"orbital_that_takes_the_carrier": "By Löwdin's projections at x = 0.5 and one k-point, which can make like atoms differ, it has 46% on Pd1 (mostly d), 16% on O6 (mostly p) and 16% on O2 (mostly p), and 0% on the half of the atoms that is furthest from the defect.", "bonds_and_near_distances_that_change_most_Å_from_+1_to_0": ["O6–Pd1 1.967 → 2.145", "O2–Pd1 1.963 → 2.096", "O2–Al4 1.972 → 1.867", "Al1–O6 2.045 → 1.962", "Al3–O6 1.898 → 1.818", "Al2–O2 1.981 → 1.921"], "columns": "atom | place at x = 0, in Å from the defect's middle | move to x = 1, in Å | moments at x = 0 and 1, in μB | Bader charges likewise", "nearest_atoms": ["Pd1 | 0.00 0.00 0.00 | 0.01 0.00 0.05 | 0.00 0.60 | 1.56 1.32", "O1 | 1.72 -0.10 0.94 | 0.04 -0.01 0.03 | 0.00 0.02 | -1.43 -1.49", "O2 | -0.95 -1.44 0.94 | -0.10 -0.11 0.05 | 0.00 0.13 | -1.43 -1.57", "O3 | -0.77 1.54 0.94 | 0.00 0.04 0.02 | 0.00 0.02 | -1.43 -1.49", "O4 | 0.78 -1.28 -1.28 | 0.01 -0.01 -0.01 | 0.00 0.02 | -1.43 -1.50", "O5 | -1.49 -0.03 -1.28 | -0.01 0.01 0.00 | 0.00 0.02 | -1.43 -1.50", "O6 | 0.72 1.31 -1.28 | 0.03 0.09 -0.12 | 0.00 0.14 | -1.43 -1.58", "Al1 | 0.00 0.00 -2.68 | 0.02 0.03 0.06 | 0.00 0.00 | 2.58 2.59", "Al2 | -2.43 -1.42 -0.38 | 0.03 0.01 0.02 | 0.00 0.00 | 2.59 2.59", "Al3 | 2.43 1.38 -2.10 | -0.01 0.02 -0.01 | 0.00 0.01 | 2.59 2.59", "Al4 | -2.39 -1.38 2.28 | 0.00 -0.03 0.00 | 0.00 0.00 | 2.59 2.59"]}, "curves_in_HSE06": {"columns": "x | Q in u½Å | the cell's energy in eV above its own minimum, of Pd_Al(+1) | of Pd_Al(0). Brackets mark a point that the curve leaves out, as one charge's electrons are changing their state there or before it, and a dash one that wasn't obtained.", "points": ["-1.45 | -1.99 | 2.627 | –", "-1.10 | -1.50 | 1.422 | –", "-0.74 | -1.02 | 0.620 | –", "-0.38 | -0.52 | 0.154 | (1.612)", "0.00 | 0.00 | 0.000 | 1.021", "0.25 | 0.34 | 0.062 | 0.563", "0.50 | 0.69 | 0.240 | 0.246", "0.75 | 1.03 | 0.525 | 0.061", "1.00 | 1.37 | 0.908 | 0.000", "1.38 | 1.89 | 1.659 | 0.133", "1.81 | 2.48 | 2.722 | 0.590", "2.26 | 3.09 | 4.035 | 1.390", "2.74 | 3.75 | 5.622 | 2.589"]}, "host_crystal": {"primitive_cell_Å": ["-4.7596 0.0000 0.0000", "2.3798 -4.1219 0.0000", "-2.3798 1.3740 4.3321"], "supercell_matrix": [[-2, -3, -1], [0, 2, -1], [3, 0, -1]], "nearest_image_Å": 12.7, "means_over_directions_in_r²SCAN": {"optical_permittivity": 3.1, "static_permittivity": 10.1, "mean_longitudinal_optical_phonon_meV": 108}, "masses_of_one_band_and_valley_in_HSE06": {"electron": {"density_of_states": 0.38, "harmonic_mean": 0.38}, "hole": {"density_of_states": 2.1, "harmonic_mean": 0.9}}}, "notes_on_the_results": {"notes_with_values_in_HSE06_unless_they_name_another_method": ["In HISS the carrier changes its orbital on the defect between the minima. The curves keep to one orbital, so barriers beyond that change are less sure."]}, "run_times": ["HSE06 relaxation and search for lower electronic states in our DFT code, 3 runs (190 atoms): 16 to 19 s each on one H200.", "HSE06 in our DFT code: both charges' relaxations, the points of both curves, and the searches for lower electronic states (190 atoms): 139 s on one H200.", "HSE06 relaxation of the perfect supercell, and band edges in the primitive cell, in our DFT code (190 atoms): 22 s on one H200.", "HSE06 electron–phonon couplings with the band edges in our DFT code (190 atoms): 67 s on one H200.", "DD-r²SCAN in our DFT code: both charges' relaxations, the points of both curves, and the searches for lower electronic states (190 atoms): 228 s on one H200.", "DD-r²SCAN relaxation of the perfect supercell, and band edges in the primitive cell, in our DFT code (190 atoms): 14 s on one H200.", "HISS in our DFT code: both charges' relaxations, the points of both curves, and the searches for lower electronic states (190 atoms): 198 s on one H200.", "HISS relaxation of the perfect supercell, and band edges in the primitive cell, in our DFT code (190 atoms): 28 s on one H200.", "r²SCAN in our DFT code: both charges' relaxations, the points of both curves, and the searches for lower electronic states (190 atoms): 375 s on 32 vCPUs (AMD EPYC).", "r²SCAN relaxation of the perfect supercell, and band edges in the primitive cell, in our DFT code (190 atoms): 12 s on 32 vCPUs (AMD EPYC)."]}